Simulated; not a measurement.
{"material": "RuAl(110) on HfGeO₄(001) (scheelite structure)", "family": "metal films on ceramics with which they would react", "design": {"metal": "RuAl(110)", "substrate": "HfGeO4(001)"}, "interface": "RuAl(110) on HfGeO₄(001) (scheelite structure)", "metal_structure": "caesium chloride", "model": "A clean film on a clean face, at 0 K. It is strained to a common cell with at least six of its atoms to a layer, and never to a smaller one or a multiple of that, even where the two lattices match, so it usually meets the face at many different sites. The work of adhesion is the work to part them, or twice the metal's surface energy if that is less. The contact angle follows from it by the Young–Dupré equation.", "method": "r²SCAN+rVV10 with PAW at 450 eV, in the DFT code. The learned potential PET-MAD searched for the face's reconstruction and the film's placing, and DFT relaxed the lowest that it found, with the ceramic's lower half held and the film's outer layers rigid. There is no dipole correction. Each material's crystal and surface energy, and an insulator's band edges, were calculated once beforehand, and aren't among this design's timed runs.", "check_against_measurements": {"summary": "This method failed its check. On 45 pairs that would react, changes in the work of adhesion were 1.3 J/m² from those of liquid drops, mostly read at second hand, where 0.45 was allowed and predicting none gives 0.94. Under half of the large changes had the right sign. The drops' works were divided by 0.78, for temperature. A real drop lies on the products of its reaction, while this film lies on the unreacted crystal. The angle was not scored, and the height and any barrier are unchecked.", "properties": {}}, "known_limit": "The work to part is the strained film's, while the metal's surface energy is the unstrained one. The contact angle, the cap on the work of adhesion and any interface energy therefore mix the two, and may be biased where the strain changes the film's area by over 5%, as it does in this cell. The size of that bias wasn't calculated.", "warnings": ["The film is perfectly ordered, and none of its elements is let gather at a face. Its contact angle is only formal."], "caution": "Some of these results are doubtful; see the notes after them.", "work_of_adhesion_J_per_m2": 1.42, "work_to_part_J_per_m2": 1.42, "work_to_part_before_sides_relax_J_per_m2": 2.87, "work_to_part_by_PET_MAD_J_per_m2": 1.26, "given_back_as_sides_relax_J_per_m2": {"film": 0.17, "ceramic": 1.28}, "contact_angle_degrees": 118, "metal_surface_energy_J_per_m2": 2.7, "ceramic_surface_energy_mean_of_both_faces_J_per_m2": 1.44, "first_layer_above_highest_ceramic_atom_angstrom": 1.23, "first_layer_to_nearest_ceramic_atom": {"Al–O": {"least_angstrom": 1.91, "mean_angstrom": 2.57, "film_atoms": 6, "film_atoms_near_the_least": 2, "near_means_within_angstrom": 0.35}, "Al–Hf": {"least_angstrom": 3.39, "mean_angstrom": 3.68, "film_atoms": 6, "film_atoms_near_the_least": 3, "near_means_within_angstrom": 0.35}, "Al–Ge": {"least_angstrom": 2.88, "mean_angstrom": 3.49, "film_atoms": 6, "film_atoms_near_the_least": 2, "near_means_within_angstrom": 0.35}, "Ru–O": {"least_angstrom": 2.11, "mean_angstrom": 2.24, "film_atoms": 6, "film_atoms_near_the_least": 6, "near_means_within_angstrom": 0.35}, "Ru–Hf": {"least_angstrom": 2.99, "mean_angstrom": 3.42, "film_atoms": 6, "film_atoms_near_the_least": 3, "near_means_within_angstrom": 0.35}, "Ru–Ge": {"least_angstrom": 2.56, "mean_angstrom": 3.26, "film_atoms": 6, "film_atoms_near_the_least": 1, "near_means_within_angstrom": 0.35}}, "in_the_top_angstrom_of_a_cell_of_the_bare_face": "2 O, 1 Ge and 1 Hf", "area_angstrom2": 70.4, "film_principal_strains": [-0.0033, -0.0603], "angle_as_laid_between_film_shortest_in_plane_bond_and_face_shortest_repeat_degrees": 0.0, "k_mesh": [5, 2, 1], "electron_barrier_with_HSE06_edges_eV": 1.69, "ceramic_HSE06_gap_on_its_mesh_eV": 6.27, "barrier_range_over_the_middle_atoms_eV": 0.39, "barrier_definition": "The bulk's HSE06 conduction edge, lined up on the electrostatic potential at the slab's middle atoms, less the slab's r²SCAN+rVV10 Fermi level. The range is the span of those atoms' line-ups. That span is between single sites of a thin, relaxed slab, and isn't the mean's error. In 173 test designs the innermost atoms alone moved the mean by at most about 0.25 eV.", "bulk_HSE06_and_r2SCAN_edges_seconds_on_16_CPUs": 67, "crystals": ["HfGeO₄ is indexed in I41/a, with a = 4.846 Å, c = 10.479 Å, as DFT relaxed it. It started from the Crystallography Open Database's entry 1001684, which PET-MAD relaxed first.", "RuAl is indexed in Pm-3m, with a = 2.977 Å, as DFT relaxed it. It started from the Crystallography Open Database's entry 1527371, which PET-MAD relaxed first."], "structure_relaxed_by_PET_MAD": {"cell_angstrom": [[4.846, 0.0, 0.0], [0.0, 14.537, 0.0], [0.0, 0.0, 29.127]], "elements": ["O", "O", "O", "O", "O", "O", "Hf", "Hf", "Hf", "Ge", "Ge", "Ge", "O", "O", "O", "O", "O", "O", "O", "O", "O", "O", "O", "O", "Ge", "Ge", "Ge", "Hf", "Hf", "Hf", "O", "O", "O", "O", "O", "O", "O", "O", "O", "O", "O", "O", "Hf", "Hf", "Hf", "Ge", "Ge", "Ge", "O", "O", "O", "O", "O", "O", "O", "O", "O", "O", "O", "O", "Hf", "Hf", "Hf", "Ge", "Ge", "Ge", "O", "O", "O", "O", "O", "O", "Al", "Al", "Al", "Al", "Al", "Al", "Ru", "Ru", "Ru", "Ru", "Ru", "Ru", "Al", "Al", "Al", "Al", "Al", "Al", "Ru", "Ru", "Ru", "Ru", "Ru", "Ru", "Al", "Al", "Al", "Al", "Al", "Al", "Ru", "Ru", "Ru", "Ru", "Ru", "Ru", "Al", "Al", "Al", "Al", "Al", "Al", "Ru", "Ru", "Ru", "Ru", "Ru", "Ru"], "positions_angstrom": [[1.046, 1.183, 5.5], [1.046, 6.029, 5.5], [1.046, 10.874, 5.5], [3.799, 3.662, 5.5], [3.799, 8.507, 5.5], [3.799, 13.353, 5.5], [2.423, 4.845, 6.467], [2.423, 9.691, 6.467], [2.423, 14.537, 6.467], [0.0, 2.422, 6.219], [0.0, 7.268, 6.219], [0.0, 12.114, 6.219], [1.24, 3.304, 7.172], [1.24, 8.15, 7.172], [1.24, 12.995, 7.172], [3.606, 1.541, 7.172], [3.606, 6.387, 7.172], [3.606, 11.232, 7.172], [3.52, 4.006, 8.188], [3.52, 8.852, 8.188], [3.52, 13.697, 8.188], [1.326, 0.839, 8.188], [1.326, 5.685, 8.188], [1.326, 10.53, 8.188], [4.846, 14.537, 9.004], [4.846, 4.846, 9.004], [4.846, 9.691, 9.004], [2.423, 2.423, 9.004], [2.423, 7.268, 9.004], [2.423, 12.114, 9.004], [4.01, 1.3, 9.866], [4.01, 6.145, 9.866], [4.01, 10.991, 9.866], [0.836, 3.546, 9.866], [0.836, 8.392, 9.866], [0.836, 13.237, 9.866], [1.556, 1.31, 10.794], [1.609, 6.165, 10.794], [1.587, 11.017, 10.814], [3.259, 3.537, 10.79], [3.305, 8.396, 10.767], [3.222, 13.201, 10.912], [4.818, 2.408, 11.605], [4.883, 7.276, 11.579], [4.869, 12.125, 11.656], [2.304, 14.509, 11.662], [2.446, 4.852, 11.615], [2.524, 9.74, 11.571], [3.549, 0.898, 12.525], [3.74, 5.73, 12.475], [3.756, 10.558, 12.549], [1.147, 3.997, 12.478], [1.275, 8.833, 12.453], [0.925, 13.77, 12.51], [0.962, 1.624, 13.458], [1.203, 6.428, 13.458], [1.082, 11.406, 13.518], [3.701, 3.353, 13.435], [3.858, 8.124, 13.391], [3.447, 12.968, 13.837], [4.568, 14.59, 14.256], [4.869, 4.894, 14.196], [5.068, 9.672, 14.066], [2.316, 2.508, 14.156], [2.54, 7.29, 14.236], [2.154, 12.164, 14.884], [1.524, 3.81, 15.051], [1.736, 8.591, 15.108], [1.204, 13.722, 15.337], [3.175, 1.316, 15.115], [3.463, 6.084, 15.137], [4.461, 9.937, 15.965], [5.427, 15.99, 17.397], [7.058, 13.641, 17.266], [8.565, 18.431, 17.378], [5.291, 23.229, 17.275], [6.866, 20.809, 17.353], [8.619, 25.713, 17.265], [7.866, 16.031, 17.173], [4.644, 13.56, 17.122], [6.126, 18.372, 17.112], [7.697, 23.261, 17.178], [4.448, 20.843, 17.091], [6.227, 25.704, 17.125], [6.974, 17.215, 19.354], [8.627, 14.779, 19.332], [5.322, 19.636, 19.328], [6.969, 24.479, 19.334], [8.549, 22.057, 19.321], [5.384, 26.89, 19.332], [6.206, 14.786, 19.404], [7.808, 26.914, 19.354], [4.552, 17.213, 19.425], [6.123, 22.047, 19.384], [7.745, 19.63, 19.406], [4.548, 24.477, 19.358], [5.356, 15.998, 21.522], [6.971, 13.575, 21.522], [8.586, 18.42, 21.522], [5.356, 23.266, 21.522], [6.971, 20.843, 21.522], [8.586, 25.689, 21.522], [7.778, 15.998, 21.522], [4.548, 13.575, 21.522], [6.163, 18.42, 21.522], [7.778, 23.266, 21.522], [4.548, 20.843, 21.522], [6.163, 25.689, 21.522], [6.971, 17.209, 23.627], [8.586, 14.786, 23.627], [5.356, 19.632, 23.627], [6.971, 24.478, 23.627], [8.586, 22.055, 23.627], [5.356, 26.9, 23.627], [6.163, 14.786, 23.627], [7.778, 26.9, 23.627], [4.548, 17.209, 23.627], [6.163, 22.055, 23.627], [7.778, 19.632, 23.627], [4.548, 24.478, 23.627]]}, "structure_relaxed_by_DFT": {"cell_angstrom": [[4.846, 0.0, 0.0], [0.0, 14.537, 0.0], [0.0, 0.0, 29.127]], "elements": ["O", "O", "O", "O", "O", "O", "Hf", "Hf", "Hf", "Ge", "Ge", "Ge", "O", "O", "O", "O", "O", "O", "O", "O", "O", "O", "O", "O", "Ge", "Ge", "Ge", "Hf", "Hf", "Hf", "O", "O", "O", "O", "O", "O", "O", "O", "O", "O", "O", "O", "Hf", "Hf", "Hf", "Ge", "Ge", "Ge", "O", "O", "O", "O", "O", "O", "O", "O", "O", "O", "O", "O", "Hf", "Hf", "Hf", "Ge", "Ge", "Ge", "O", "O", "O", "O", "O", "O", "Al", "Al", "Al", "Al", "Al", "Al", "Ru", "Ru", "Ru", "Ru", "Ru", "Ru", "Al", "Al", "Al", "Al", "Al", "Al", "Ru", "Ru", "Ru", "Ru", "Ru", "Ru", "Al", "Al", "Al", "Al", "Al", "Al", "Ru", "Ru", "Ru", "Ru", "Ru", "Ru", "Al", "Al", "Al", "Al", "Al", "Al", "Ru", "Ru", "Ru", "Ru", "Ru", "Ru"], "positions_angstrom": [[1.046, 1.183, 5.5], [1.046, 6.029, 5.5], [1.046, 10.874, 5.5], [3.799, 3.662, 5.5], [3.799, 8.507, 5.5], [3.799, 13.353, 5.5], [2.423, 4.845, 6.467], [2.423, 9.691, 6.467], [2.423, 14.537, 6.467], [0.0, 2.422, 6.219], [0.0, 7.268, 6.219], [0.0, 12.114, 6.219], [1.24, 3.304, 7.172], [1.24, 8.15, 7.172], [1.24, 12.995, 7.172], [3.606, 1.541, 7.172], [3.606, 6.387, 7.172], [3.606, 11.232, 7.172], [3.52, 4.006, 8.188], [3.52, 8.852, 8.188], [3.52, 13.697, 8.188], [1.326, 0.839, 8.188], [1.326, 5.685, 8.188], [1.326, 10.53, 8.188], [4.846, 14.537, 9.004], [4.846, 4.846, 9.004], [4.846, 9.691, 9.004], [2.423, 2.423, 9.004], [2.423, 7.268, 9.004], [2.423, 12.114, 9.004], [4.01, 1.3, 9.866], [4.01, 6.145, 9.866], [4.01, 10.991, 9.866], [0.836, 3.546, 9.866], [0.836, 8.392, 9.866], [0.836, 13.237, 9.866], [1.55, 1.307, 10.766], [1.605, 6.155, 10.775], [1.576, 11.018, 10.804], [3.263, 3.546, 10.766], [3.3, 8.401, 10.751], [3.222, 13.213, 10.865], [4.813, 2.408, 11.631], [4.878, 7.269, 11.607], [4.836, 12.123, 11.711], [2.301, 14.506, 11.654], [2.449, 4.852, 11.628], [2.5, 9.732, 11.581], [3.536, 0.909, 12.493], [3.745, 5.726, 12.456], [3.734, 10.534, 12.545], [1.153, 3.987, 12.461], [1.245, 8.829, 12.429], [0.924, 13.767, 12.475], [0.951, 1.61, 13.426], [1.202, 6.416, 13.423], [1.059, 11.379, 13.501], [3.705, 3.36, 13.404], [3.842, 8.121, 13.373], [3.456, 12.956, 13.724], [4.546, 14.575, 14.256], [4.888, 4.882, 14.224], [5.057, 9.654, 14.092], [2.32, 2.492, 14.117], [2.533, 7.278, 14.229], [2.173, 12.163, 14.857], [1.54, 3.784, 15.013], [1.741, 8.61, 15.047], [1.202, 13.697, 15.229], [3.15, 1.294, 15.068], [3.463, 6.065, 15.087], [4.511, 9.951, 15.998], [5.485, 15.983, 17.404], [7.186, 13.632, 17.326], [8.601, 18.416, 17.397], [5.306, 23.193, 17.317], [6.854, 20.822, 17.378], [8.685, 25.736, 17.283], [7.925, 16.013, 17.17], [4.761, 13.533, 17.047], [6.158, 18.376, 17.105], [7.712, 23.282, 17.18], [4.449, 20.844, 17.032], [6.299, 25.709, 17.104], [7.014, 17.214, 19.338], [8.683, 14.766, 19.332], [5.354, 19.634, 19.324], [7.005, 24.474, 19.37], [8.577, 22.055, 19.328], [5.428, 26.892, 19.349], [6.256, 14.781, 19.404], [7.85, 26.903, 19.346], [4.592, 17.204, 19.416], [6.152, 22.046, 19.383], [7.781, 19.633, 19.397], [4.581, 24.476, 19.33], [5.39, 15.994, 21.505], [7.005, 13.571, 21.505], [8.621, 18.417, 21.505], [5.39, 23.263, 21.505], [7.005, 20.84, 21.505], [8.621, 25.685, 21.505], [7.813, 15.994, 21.505], [4.583, 13.571, 21.505], [6.198, 18.417, 21.505], [7.813, 23.262, 21.505], [4.583, 20.84, 21.505], [6.198, 25.685, 21.505], [7.005, 17.206, 23.61], [8.621, 14.783, 23.61], [5.39, 19.628, 23.61], [7.005, 24.474, 23.61], [8.621, 22.051, 23.61], [5.39, 26.897, 23.61], [6.198, 14.783, 23.61], [7.813, 26.897, 23.61], [4.583, 17.206, 23.61], [6.198, 22.051, 23.61], [7.813, 19.628, 23.61], [4.583, 24.474, 23.61]]}, "notes_on_the_results": {"warnings": ["The ceramic's top, from which the height is taken, is at its highest O, and 0.85 Å above the bare face's. Of the atoms in its outer 1 Å, 1 of 6 O has risen by 0.85 Å, 1 of 3 Ge has risen by 0.42 Å, 2 of 6 O have sunk by 0.10 to 0.14 Å and 2 of 3 Ge have sunk by 0.20 to 0.32 Å. The rest have kept their heights within 0.1 Å.", "By PET-MAD's energies of known phases, these two would react, by 0.47 eV an atom. This is their contact before any new phase has grown."]}, "run_times": ["search of a film's placings with PET-MAD (120 atoms): 127 s on 16 vCPUs (AMD EPYC).", "r²SCAN+rVV10 relaxation of a slab, 5 runs (48 to 120 atoms): 95 to 3,370 s each on 16 vCPUs (Intel Xeon).", "r²SCAN+rVV10 levels of a slab (120 atoms): 261 s on 16 vCPUs (Intel Xeon)."]}